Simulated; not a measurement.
{"formula": "Ag2Cr2PS6", "space_group": "C2/m", "property": "magnetic ground state among collinear orders", "method": {"name": "r²SCAN", "program": "dft", "known_error": "On insulators without a U in our tests, it told rightly whether a magnet has a net moment or is an antiferromagnet in 124 of 135, missed measured ordered moments by 0.4 μB on average, and gave an order to 9 of 22 that really have none. Its competing phases and elements may have used any of our builds. Put on one zero, their energies agreed within 0.13 meV per atom in nine of ten, but about one magnetic run in fifty ended in another state."}, "notes": ["The moments are spins alone, and a site's is that within a sphere whose radius is about 0.4 of its atom's shortest bond.", "A label such as S1 counts that element's sites, in the structure's order."], "caution": "Some of these results are doubtful; see the notes after them.", "values": {"magnetic_order": "antiferromagnetic", "kind_of_order_is_decided_in_this_method": true, "net_moment_μB_per_formula_unit": 0.0, "site_moments_μB": {"Cr": [2.58, -2.58], "P": [0.07, -0.07], "S1": [0.1, -0.1], "S2": [0.08, -0.08]}, "list_of_orders": [{"order": "the ground state's order (spins opposed in none of the Cr–Cr pairs at 3.38 Å, none at 3.51 Å, all at 6.86 Å and none at 6.91 Å)", "energy_meV_per_magnetic_atom": -3.1}, {"order": "parallel spins", "energy_meV_per_magnetic_atom": 0}, {"order": "spins opposed in none of the Cr–Cr pairs at 3.38 Å, all at 3.51 Å, none at 6.86 Å and none at 6.91 Å", "energy_meV_per_magnetic_atom": 102}, {"order": "spins opposed in none of the Cr–Cr pairs at 3.38 Å, all at 3.51 Å, all at 6.86 Å and none at 6.91 Å", "energy_meV_per_magnetic_atom": 103}, {"order": "spins opposed in all of the Cr–Cr pairs at 3.38 Å, half at 3.51 Å, all at 6.86 Å and none at 6.91 Å", "energy_meV_per_magnetic_atom": 129}]}, "structure": {"cell": {"a": 6.021, "b": 10.37, "c": 6.864, "beta": 90.17}, "sites": [["Ag", "4g", 0, 0.1437, 0], ["Cr", "4h", 0, 0.337, 0.5], ["P", "2c", 0, 0, 0.5], ["S", "4i", 0.3233, 0, 0.6872], ["S", "8j", 0.1633, 0.1642, 0.3169]], "relaxed_in": "r²SCAN", "starting_structure": "a calculated one from the Alexandria database"}, "ground_state": {"method": "r²SCAN", "program": "dft", "energy_above_hull_meV_per_atom": 80}, "notes_on_the_results": {"notes": ["By their coarse meshes of k-points, the list's energies can be several meV off.", "Spins are parallel out to 6.02 Å, and opposed in all of the Cr–Cr pairs at 6.86 Å and in none at 6.91 Å. The spins form alternating (001) layers, 6.9 Å apart.", "This is the lowest state found from 18 collinear starts. The list's distances and energies, per Cr, are from rougher runs with fewer k-points, on the structure relaxed from parallel spins. With the full k-points, and relaxed only where that promised a gain, this state lies 3.1 meV per Cr below parallel spins. Relaxing this order promised next to no gain, so its structure is the one to which the parallel start relaxed. The list leaves out further states, from +134 up.", "Without a U, the gap in r²SCAN of a compound with moments on an open d shell can be several times too narrow."]}}